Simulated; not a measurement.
{"formula": "CeScO2Se", "space_group": "P4mm", "property": "refractive index and optical absorption", "method": {"name": "r²SCAN by independent particles, moved to HSE06's gap, without excitons, local fields, phonons or spin–orbit coupling", "program": "dft", "known_error": "We have no test on magnets, and in our tests on 54 other crystals with direct gaps over 1.2 eV, it missed the refractive index measured below the gap by 3% on average."}, "notes": ["Spin–orbit coupling, which is left out, splits a partly filled f shell, and may change the gap and this spectrum markedly.", "The onsets share the error of HSE06's gap. We have no test on such magnets, and in our tests on 44 magnetic insulators of 3d metals HSE06 missed the measured gap by 0.7 eV on average.", "The remaining notes are on the crystal's structure and ground state.", "r²SCAN leaves the 4f electron of trivalent Ce at the Fermi level, which can make an insulator a metal. A partly filled 4f shell has several states in r²SCAN, and a calculation can end in one that is up to 0.1 eV per atom above the lowest.", "Beside the open 4f shell of trivalent Ce, Eu or Yb, the gap in r²SCAN usually opens at the 4f levels, and was 4 to 8 times too narrow in our tests on five oxides.", "r²SCAN can choose the wrong magnetic order, or give one to a crystal that really has none."], "caution": "Some of these results are doubtful; see the notes after them.", "values": {"refractive_index_at_long_wavelengths": 2.06, "electronic_permittivity": 4.24, "refractive_index_at_589_nm": 2.11, "refractive_index_at_589_nm_by_polarisation": {"across c": 2.1, "along c": 2.11}, "birefringence_at_long_wavelengths": 0.014, "birefringence_at_589_nm": 0.016, "abbe_number": 31, "onset_of_direct_absorption_at_1_per_μm_eV": 3.47, "onset_above_band_gap_eV": 0.27, "onset_of_direct_absorption_at_10_per_μm_eV": 5.34, "direct_absorption_at_589_nm_per_μm": 0, "efficiency_of_an_ideal_solar_cell_0.5_μm_thick_by_direct_absorption_percent": 1.2}, "structure": {"cell": {"a": 3.972, "c": 6.062}, "sites": [["Ce", "1a", 0, 0, 0], ["Sc", "1b", 0.5, 0.5, 0.3299], ["O", "2c", 0.5, 0, 0.2243], ["Se", "1b", 0.5, 0.5, 0.7621]], "relaxed_in": "r²SCAN", "starting_structure": "a calculated one from the Alexandria database"}, "ground_state": {"method": "r²SCAN", "program": "dft", "energy_above_hull_meV_per_atom": 33, "magnetic_order": "antiferromagnetic", "kind_of_order_is_decided_in_this_method": false}, "notes_on_the_results": {"notes": ["Every transition is moved up by 2.48 eV, which makes the least direct gap 3.23 eV, as in HSE06. The band gap in HSE06 is 3.21 eV, and without phonons nothing is absorbed between the two.", "The transition across r²SCAN's least direct gap is forbidden or nearly so: its Kane energy 2|p|²/m is under 0.01 eV. The first transition at that point whose mean Kane energy is 1 eV or more lies 2.10 eV higher.", "Some polarisation reaches 1 per μm at 3.46 eV, and at 3.81 eV all of them do, a spread of 0.35 eV. By axis, it is first reached at 3.47 eV across c and 3.48 eV along c. In between, the strongest absorption falls back to 1.2 per μm, at 3.67 eV.", "Up to 10 eV, the mean ε₂, smoothed by 0.1 eV, has peaks of 0.34 at 4.0 eV, 1.0 at 5.7 eV, 7.5 at 7.6 eV and 7.8 at 8.7 eV.", "The shift exceeds the gap that it corrects, so the strength of the absorption near the edge is uncertain. Where that absorption is strong, the index is uncertain too, even at long wavelengths. In a magnet one shift for all transitions is crude, and those within an ion's own shell, which colour many such crystals, are missing. Its magnetic order, with its orbitals, has less symmetry than the given structure, and so adds to any difference between polarisations. Domains, or warmth, would average that part out. r²SCAN misplaces the f levels of Ce, so the transitions from or to them are unreliable.", "The order of its spins splits polarisations that the given structure makes alike, so the spread of the onsets is unsure, and the birefringence may owe something to that order.", "The remaining notes are on the crystal's structure and ground state.", "The magnetic order is undecided, since the states that were compared may fill their orbitals differently."]}, "run_times": {"this_property": ["HSE06 single point with band energies (10 atoms, 54 k-points, bands at 4 k-points, spin-polarised): 2.6 min on 16 vCPUs (Intel Xeon).", "r²SCAN single point with independent-particle optics, 2 runs (10 atoms, 224 k-points, spin-polarised): 95 s (1 k-point for the optics, 49 empty bands) and 20 min (72 empty bands, k·p interpolation between the k-points) on 4 vCPUs (Intel Xeon).", "Together these used 2.1 vCPU-hours."]}}